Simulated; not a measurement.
{"material": "amorphous SiO₂/largely crystalline HfO₂ with an oxide layer of Ca, at 3.6×10¹⁴ cations/cm²", "family": "thinner and thicker dipole layers between amorphous silica and largely crystalline hafnia", "design": {"dopant": "Ca", "codopant": null, "share": 50, "cations": 4}, "added_cations_1e14_per_cm2": {"Ca": 3.63}, "method": "Learned potentials made this structure. NEP89 quenched the two films, and PET-MAD relaxed them, and then, with every mass set to 25 u, melted the middle of the stack at 5000 K, held it at 3200 K for 4.5 ps, cooled it to 1400 K in 9 ps and then to 100 K, and relaxed it. r²SCAN at 500 eV (PAW, Γ point, dipole correction) then relaxed it for up to 12 steps, towards 0.12 eV/Å. Atoms tagged 0 stayed where the potentials put them, and those tagged 2 moved as one body. The undoped stacks' and crystalline oxides' values were calculated beforehand in the DFT code, with the same PAW files. A threshold shift is the vacuum step of a blank, which is the same stack with a layer of HfO₂, less this stack's. The blank's layer has as many cations as this one. What HSE06 adds to the blank is taken from a blank with eight. No cell was tested for whether bonds still join the silica to the hafnia.", "check_against_measurements": "At this dose the method failed its check. With La, Al and Y, mean shifts from the blank were 0.165 V off, where predicting no shift gives 0.166, though the three came out in the measured order. From the stack with no layer, which wasn't the check's zero, they were 0.05 V off. The measured values were interpolated or scaled from other doses, and the other elements and quantities are unchecked at this one. No measured shift was compared for Ca.", "limits": "There is no silicon channel, gate metal or fixed charge, and the layer was put at the interface by hand. The potentials have no explicit long-range electrostatics. PET-MAD's energies favour large dipoles more than r²SCAN's do, so it probably exaggerates differences between layers. The slab's free faces can set its gap. The melt's height is fixed by an assumed volume for each oxide, which the added thickness mostly repeats.", "note": "This is one small glass. Its step scatters from glass to glass by 0.6 to 1.2 V, depending on the layer, so only the mean of many is a prediction. A state's shares are as the DFT code divides it among the atoms, and another division would give other shares.", "zero_of_the_shifts": "The blank only adds HfO₂ to HfO₂, which should shift nothing, yet its vacuum step lies 0.21 ± 0.05 V from that of the stack with no layer, for an unknown cause. So the zero of these shifts is unsure by about that much, and those from the blank were mostly more negative than the measured ones.", "threshold_shift_of_all_cells_V": {"mean": -0.455, "standard_error": 0.08, "cells": 128, "mean_from_the_stack_with_no_layer": -0.241}, "r2SCAN": {"vacuum_step_hafnia_less_silica_eV": -1.905, "slab_gap_eV": 3.86, "highest_filled_state_shares": {"O": 0.93, "Si": 0.04, "Hf": 0.0, "Ca": 0.02}, "lowest_empty_state_shares": {"O": 0.39, "Si": 0.0, "Hf": 0.6, "Ca": 0.0}, "threshold_shift_V": 0.395, "largest_force_left_eV_per_angstrom": 0.092, "dopants": {"Ca": {"effective_coordination_number": 4.69, "oxygen_bond_angstrom": 2.301, "share_of_its_oxygens_on_Si": 0.79, "share_of_its_oxygens_on_Hf": 0.29}}, "Si_O_Si_bridges": 44, "oxygens_on_one_Si": 9, "O_O_bonds": 0}, "structure_from_the_learned_potentials": {"cell_angstrom": [10.5, 10.5, 28.0], "elements": "O O O O O O Si O Si Si Si O O O O O Si Si Si O O O O O O Si Si Si O O O Si O O O O Si O O O O Si O O O O Si Si O O Si Si O O Si O O O O O Si Si Si Si O O O Si O O O Si O O Hf O O Hf O Hf O O O Hf O Hf O O O O Hf O Hf Hf Hf Hf O O O O O O Hf O O O Hf O Hf O O O O Hf O O Hf Hf O O O Hf O O Hf O Hf O O O Hf Hf O O O Hf Hf O O O O Hf O O Ca O Ca O Ca O Ca O", "tags": "10111001101101000101001001100010000101111001000010001111001111100101010121112212222122111221211121121122211112112222121221122112211122122111222111111111", "positions_angstrom": [[7.839, 2.416, 10.236], [5.072, 6.774, 6.644], [3.154, 6.766, 10.939], [8.005, 4.502, 11.798], [1.125, 8.11, 12.108], [7.881, 7.636, 6.307], [1.552, 8.604, 6.649], [6.518, 8.467, 11.08], [4.007, 5.699, 10.024], [4.148, 9.952, 6.482], [7.614, 9.666, 11.339], [3.884, 4.296, 10.861], [2.979, 3.093, 6.551], [5.239, 1.882, 12.275], [3.766, 5.393, 8.374], [9.77, 1.144, 8.739], [4.413, 2.364, 6.783], [6.782, 6.934, 15.272], [8.202, 1.289, 9.142], [5.548, 6.178, 10.164], [1.189, 4.68, 8.133], [5.832, 3.13, 6.475], [0.703, 0.047, 12.713], [2.469, 7.542, 7.514], [9.342, 5.638, 5.586], [1.463, 6.584, 11.48], [3.77, 1.205, 12.076], [9.357, 4.074, 6.032], [6.7, 7.83, 8.498], [0.802, 9.751, 7.513], [1.013, 6.698, 9.926], [0.252, 5.694, 8.994], [4.373, 0.968, 5.934], [9.897, 6.681, 7.994], [2.63, 5.498, 6.051], [8.155, 6.687, 10.383], [3.447, 0.871, 8.936], [6.864, 10.335, 12.647], [0.605, 9.838, 10.091], [7.673, 2.26, 13.024], [10.154, 6.14, 12.008], [7.42, 2.819, 6.755], [1.883, 1.278, 8.753], [2.77, 2.539, 12.405], [0.444, 3.66, 5.945], [4.423, 2.023, 8.371], [1.805, 4.212, 6.676], [0.62, 0.262, 8.752], [7.179, 7.156, 13.744], [3.784, 10.035, 8.074], [9.432, 7.019, 6.454], [6.34, 7.835, 6.921], [3.63, 10.471, 13.086], [9.778, 4.746, 9.842], [6.716, 7.244, 9.989], [1.823, 5.148, 12.296], [8.34, 2.939, 5.346], [7.462, 1.465, 7.688], [3.848, 4.628, 13.708], [3.665, 0.702, 10.531], [6.396, 1.325, 13.247], [9.023, 5.496, 11.055], [3.154, 4.172, 12.311], [3.541, 6.37, 7.099], [8.438, 3.956, 7.431], [7.722, 10.426, 9.924], [2.795, 9.296, 5.777], [8.413, 2.92, 11.702], [5.598, 9.187, 6.357], [9.128, 9.169, 11.778], [0.24, 7.899, 5.91], [0.313, 9.479, 11.625], [7.853, 3.079, 20.635], [1.376, 4.373, 18.344], [3.031, 5.932, 15.013], [8.979, 8.416, 18.963], [7.852, 10.08, 20.636], [4.014, 1.325, 21.132], [6.319, 2.685, 17.371], [1.349, 6.574, 22.228], [7.896, 1.327, 22.593], [10.381, 6.576, 20.834], [10.38, 3.076, 20.836], [7.927, 3.187, 18.489], [2.643, 4.825, 22.604], [1.349, 3.074, 22.228], [1.336, 1.517, 18.365], [3.611, 10.139, 16.708], [8.682, 1.28, 18.911], [7.896, 4.826, 22.591], [6.603, 3.074, 22.222], [3.656, 8.57, 18.929], [9.266, 4.825, 21.12], [2.776, 3.053, 18.567], [5.161, 4.648, 17.229], [7.644, 9.923, 18.554], [0.203, 1.325, 22.648], [0.7, 1.145, 15.455], [9.12, 4.783, 18.979], [5.457, 1.324, 22.654], [3.839, 3.04, 16.738], [5.972, 10.337, 17.576], [1.349, 10.074, 22.228], [0.202, 4.826, 22.65], [2.603, 6.578, 20.646], [4.104, 4.541, 18.969], [0.099, 4.784, 17.068], [9.415, 3.052, 17.009], [5.026, 1.296, 16.571], [10.379, 10.074, 20.837], [0.131, 8.321, 15.032], [3.872, 1.277, 18.943], [5.127, 10.074, 20.841], [6.603, 6.573, 22.221], [2.644, 1.328, 22.605], [5.456, 8.323, 22.653], [4.849, 8.406, 17.316], [9.266, 1.325, 21.12], [0.836, 9.624, 17.583], [2.601, 3.079, 20.645], [7.854, 6.578, 20.635], [8.06, 6.581, 18.486], [6.758, 5.015, 18.365], [2.644, 8.327, 22.602], [4.016, 8.324, 21.131], [6.489, 8.009, 18.423], [9.949, 8.412, 16.782], [5.456, 4.824, 22.653], [7.895, 8.326, 22.59], [8.801, 10.129, 16.879], [2.532, 10.225, 18.513], [10.317, 1.104, 17.112], [0.202, 8.323, 22.65], [5.127, 3.074, 20.841], [3.141, 7.636, 14.205], [6.603, 10.073, 22.222], [9.267, 8.324, 21.12], [10.072, 6.597, 17.611], [5.684, 8.146, 15.502], [6.169, 5.48, 15.667], [5.128, 6.574, 20.839], [4.014, 4.824, 21.132], [2.601, 10.081, 20.646], [3.985, 6.372, 16.785], [0.678, 2.132, 13.413], [1.23, 5.21, 15.507], [9.324, 7.513, 13.477], [9.947, 2.67, 11.829], [1.914, 9.622, 14.42], [5.862, 1.184, 14.782], [5.046, 8.513, 13.183], [8.048, 7.173, 16.343]]}, "structure_after_r2SCAN": {"cell_angstrom": [10.5, 10.5, 28.0], "elements": "O O O O O O Si O Si Si Si O O O O O Si Si Si O O O O O O Si Si Si O O O Si O O O O Si O O O O Si O O O O Si Si O O Si Si O O Si O O O O O Si Si Si Si O O O Si O O O Si O O Hf O O Hf O Hf O O O Hf O Hf O O O O Hf O Hf Hf Hf Hf O O O O O O Hf O O O Hf O Hf O O O O Hf O O Hf Hf O O O Hf O O Hf O Hf O O O Hf Hf O O O Hf Hf O O O O Hf O O Ca O Ca O Ca O Ca O", "tags": "10111001101101000101001001100010000101111001000010001111001111100101010121112212222122111221211121121122211112112222121221122112211122122111222111111111", "positions_angstrom": [[7.834, 2.416, 10.231], [5.072, 6.774, 6.644], [3.209, 6.729, 10.911], [8.109, 4.452, 11.844], [1.203, 8.065, 12.076], [7.881, 7.636, 6.307], [1.552, 8.604, 6.649], [6.595, 8.44, 11.064], [4.063, 5.671, 9.997], [4.148, 9.952, 6.482], [7.719, 9.614, 11.319], [3.956, 4.254, 10.805], [2.979, 3.093, 6.551], [5.391, 1.842, 12.212], [3.766, 5.393, 8.374], [9.77, 1.144, 8.739], [4.413, 2.364, 6.783], [7.078, 6.846, 15.123], [8.202, 1.289, 9.142], [5.603, 6.145, 10.154], [1.189, 4.68, 8.133], [5.832, 3.13, 6.475], [0.832, 0.003, 12.693], [2.469, 7.542, 7.514], [9.342, 5.638, 5.586], [1.544, 6.535, 11.455], [3.91, 1.179, 12.048], [9.357, 4.074, 6.032], [6.7, 7.83, 8.498], [0.802, 9.751, 7.513], [1.055, 6.67, 9.916], [0.252, 5.694, 8.994], [4.373, 0.968, 5.934], [9.897, 6.681, 7.994], [2.63, 5.498, 6.051], [8.198, 6.651, 10.387], [3.447, 0.871, 8.936], [6.99, 10.278, 12.632], [0.658, 9.819, 10.07], [7.82, 2.195, 13.015], [10.253, 6.078, 11.994], [7.42, 2.819, 6.755], [1.883, 1.278, 8.753], [2.91, 2.503, 12.41], [0.444, 3.66, 5.945], [4.423, 2.023, 8.371], [1.805, 4.212, 6.676], [0.62, 0.262, 8.752], [7.442, 7.073, 13.591], [3.784, 10.035, 8.074], [9.432, 7.019, 6.454], [6.34, 7.835, 6.921], [3.828, 10.43, 13.04], [9.79, 4.731, 9.835], [6.765, 7.213, 9.975], [1.937, 5.106, 12.289], [8.34, 2.939, 5.346], [7.462, 1.465, 7.688], [4.051, 4.612, 13.616], [3.708, 0.687, 10.518], [6.532, 1.273, 13.202], [9.072, 5.472, 11.074], [3.276, 4.136, 12.273], [3.541, 6.37, 7.099], [8.438, 3.956, 7.431], [7.779, 10.41, 9.926], [2.795, 9.296, 5.777], [8.5, 2.876, 11.67], [5.598, 9.187, 6.357], [9.233, 9.137, 11.759], [0.24, 7.899, 5.91], [0.414, 9.449, 11.601], [8.179, 2.976, 20.487], [1.69, 4.296, 18.185], [3.233, 5.89, 14.92], [9.282, 8.32, 18.826], [8.178, 9.977, 20.487], [4.34, 1.222, 20.984], [6.602, 2.57, 17.281], [1.675, 6.471, 22.079], [8.222, 1.224, 22.444], [10.707, 6.473, 20.685], [10.706, 2.973, 20.687], [8.226, 3.076, 18.349], [2.969, 4.722, 22.455], [1.675, 2.971, 22.08], [1.657, 1.423, 18.248], [3.885, 10.019, 16.588], [9.01, 1.172, 18.782], [8.222, 4.724, 22.442], [6.929, 2.971, 22.074], [3.962, 8.462, 18.798], [9.592, 4.722, 20.971], [3.074, 2.977, 18.423], [5.465, 4.543, 17.075], [7.951, 9.822, 18.41], [0.529, 1.222, 22.5], [0.994, 1.095, 15.359], [9.435, 4.666, 18.837], [5.783, 1.221, 22.505], [4.111, 2.964, 16.604], [6.264, 10.209, 17.464], [1.675, 9.971, 22.08], [0.528, 4.723, 22.501], [2.929, 6.475, 20.498], [4.43, 4.44, 18.831], [0.35, 4.674, 16.963], [9.699, 2.928, 16.88], [5.264, 1.197, 16.543], [10.705, 9.972, 20.688], [0.467, 8.248, 14.967], [4.206, 1.186, 18.763], [5.453, 9.972, 20.692], [6.929, 6.471, 22.073], [2.97, 1.225, 22.456], [5.782, 8.221, 22.505], [5.15, 8.305, 17.187], [9.592, 1.222, 20.972], [1.136, 9.537, 17.487], [2.927, 2.976, 20.496], [8.18, 6.476, 20.486], [8.356, 6.478, 18.335], [7.086, 4.905, 18.192], [2.97, 8.224, 22.453], [4.342, 8.222, 20.982], [6.803, 7.892, 18.266], [10.26, 8.315, 16.692], [5.782, 4.722, 22.504], [8.221, 8.223, 22.441], [9.105, 10.031, 16.745], [2.836, 10.123, 18.384], [10.615, 1.003, 17.009], [0.528, 8.221, 22.502], [5.453, 2.972, 20.692], [3.351, 7.608, 14.162], [6.929, 9.971, 22.074], [9.593, 8.222, 20.971], [10.354, 6.491, 17.494], [5.966, 8.043, 15.37], [6.5, 5.39, 15.546], [5.454, 6.471, 20.69], [4.34, 4.721, 20.983], [2.927, 9.978, 20.497], [4.275, 6.262, 16.651], [0.774, 2.107, 13.327], [1.445, 5.128, 15.395], [9.574, 7.511, 13.469], [10.033, 2.576, 11.71], [2.155, 9.623, 14.361], [6.03, 1.114, 14.733], [5.238, 8.465, 13.136], [8.365, 7.119, 16.169]]}, "run_times": ["melt and quench of 2 cells with the learned potential PET-MAD, 64 runs (152 atoms): 1,801 to 5,402 s each on 4 vCPUs (AMD EPYC, Intel Xeon).", "r²SCAN relaxation, 128 runs (152 atoms): 85 to 883 s each on 16 vCPUs (AMD EPYC, Intel Xeon).", "HSE06 single point, 4 runs (152 atoms): 352 to 643 s each on 16 vCPUs (AMD EPYC, Intel Xeon)."]}